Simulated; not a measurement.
{"formula": "Ca2MgRh4Ge3", "space_group": "P-4m2", "property": "surface energy and work function", "of": {"face": "(1 0 0)", "terminations": ["CaMgRh2Ge, with CaRh2Ge2 at 2.08 Å beneath it as cut", "CaRh2Ge2, with CaMgRh2Ge at 2.08 Å beneath it as cut"]}, "method": {"name": "r²SCAN on a slab", "program": "dft", "known_error": "In our r²SCAN tests, work functions were 0.2 eV too low on average and up to 0.7 (37 faces of 16 crystals), and five elements' mean surface energies within 21% of measurement; compounds' are untested."}, "notes": ["The surface stress is rough: in our test on one face of a metal, it went from 0.8 to 1.9 N/m with the mesh and the thickness.", "The cut breaks 13.8 Ca–Rh (3.17 to 3.29 Å), 11.5 Ca–Ge (3.19 to 3.38 Å), 6.9 Rh–Ge (2.45 to 2.55 Å), 4.6 Mg–Ge (2.94 Å), 4.6 Rh–Rh (2.94 Å), 2.3 Ca–Mg (3.38 Å) and 2.3 Mg–Rh (2.55 Å) bonds per nm², for the two new faces together.", "The slab's two sides differ, so its energy and stress are their means, and any pair of numbers is in the order of the terminations.", "The slab is bare and stoichiometric. A learned potential (PET-OMat) chose its cut and starting positions, from which r²SCAN relaxed it, with its middle held. A reconstruction may have been missed, and no other thickness was tried."], "structure": {"cell": {"a": 4.152, "c": 10.452}, "sites": [["Ca", "2g", 0, 0.5, 0.2555], ["Mg", "1a", 0, 0, 0], ["Rh", "1c", 0.5, 0.5, 0.5], ["Rh", "1d", 0, 0, 0.5], ["Rh", "2g", 0, 0.5, 0.8581], ["Ge", "1b", 0.5, 0.5, 0], ["Ge", "2g", 0, 0.5, 0.6245]], "relaxed_in": "r²SCAN", "starting_structure": "a calculated one from the Alexandria database", "slab": {"atoms": 30, "thickness_A": 12.5, "surface_cell": {"a": 4.15, "b": 10.45, "gamma": 90.0}}}, "values": {"mean_surface_energy_J_per_m2": 1.32, "work_function_eV": [3.69, 3.91], "mean_tensile_surface_stress_averaged_over_directions_N_per_m": 1.2, "outer_atoms_move_out_from_slab_middle_A": [{"Ca": -0.13, "Mg": 0.22, "Rh": -0.23, "Ge": 0.07}, {"Ca": -0.14, "Rh": {"least": -0.16, "greatest": 0.14}, "Ge": {"least": -0.11, "greatest": 0.07}}]}, "ground_state": {"method": "r²SCAN", "program": "dft", "energy_above_hull_meV_per_atom": 16, "magnetic_order": "none"}, "run_times": {"this_property": ["The learned potential PET-OMat, first guess at the structure, which DFT may not use (10 atoms): 7 s on 4 vCPUs (AMD EPYC).", "The learned potential PET-OMat, screening and relaxations of candidate slabs, 3 runs (at most 112 atoms): from 28 s (1 face) to 6.4 min (13 faces) on 16 vCPUs (AMD EPYC), summing to 8.0 min.", "r²SCAN relaxation in a fixed cell, 5 runs (cell with vacuum): from 8 s (10 atoms, 81 k-points, 4 steps) to 3.7 min (30 atoms, 36 k-points, 5 steps) on 16 vCPUs, summing to 8.0 min.", "r²SCAN single point (10 atoms, 196 k-points, cell with vacuum): 72 s on 4 vCPUs (Intel Xeon).", "r²SCAN single point, 8 runs: from 10 s (10 atoms, 1,372 k-points) to 2.0 min (30 atoms, 84 k-points, cell with vacuum) on 16 vCPUs, summing to 9.4 min.", "Together these used 6.9 vCPU-hours.", "These runs were for 5 cuts of its faces together."]}}